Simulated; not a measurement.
{"formula": "SrSnSi3O9", "space_group": "P-6c2", "property": "point defect", "of": {"defect": "O vacancy", "site": ["O", "6k", 0.4157, 0.2852, 0.25]}, "method": {"name": "DD-RSH-CAM supercell at one k-point, with the atoms held where r²SCAN left them after a search in PBEsol, and corrected for its size", "program": "VASP 6.6.1, with our DFT code for the band gap and the permittivities, and pydefect 0.10.1 for the correction", "known_error": "Seven anion vacancies' levels were 0.2 eV from measured ones on average."}, "notes": ["Charges from +2 to 0 were calculated, in a supercell of 84 atoms whose images lie 9.9 Å apart. There, at one mean-value k-point, away from Γ, VASP relaxed nine defect structures with PBEsol, and then, with r²SCAN, the best at each charge that the defect held. A relaxation stops, often at its first step in the second functional, once it is predicted to gain under 4 meV more in the first or 8 meV in the second, and that gain is counted. One that runs out of steps may have up to 50 meV left. The size correction (after Kumagai and Oba) uses a static permittivity of 7.2 to 7.6 by axis. Of two sites it is on the one that is lowest at a charge of +2, by 0.42 eV in PBEsol. Its other charges were started only there, and on another site its levels may differ.", "VASP then ran DD-RSH-CAM on three of the defect's structures and on the perfect cell, with the atoms held. Those are the states that were stable in r²SCAN or might become so, and the hybrid hasn't tested any other charge. The valence-band top is the perfect cell's highest level, moved by r²SCAN's step from its k-point to the true top, and the gap of 8.3 eV is DD-RSH-CAM's by our DFT code. These values leave out spin–orbit coupling, which hardly changes the ground state's gap. DD-RSH-CAM's share of exact exchange falls from 100% at short range to 37% at long range, which is the inverse of the crystal's electronic permittivity, and is half way between at 0.3 Å.", "Only the nearest neighbours are listed, so longer bonds may be left out.", "In our tests on nine oxides of Zn, Cd or main-group metals, DD-RSH-CAM's gap was always wider than the measured one, by 0.7 eV on average. So this gap may be too wide, and levels may lie nearer one edge or both than is given.", "The remaining notes are on the crystal's structure and ground state.", "The gap in r²SCAN is typically 20 to 30% too narrow, by our tests."], "caution": "Some of these results are doubtful; see the notes after them.", "values": {"host_band_gap_eV": 8.3, "stable_charges": [2, 0], "further_charges_may_be_stable": true, "transition_levels": [{"charges": "+2/0", "above_valence_band_eV": 4.52, "below_conduction_band_eV": 3.78}]}, "structure": {"cell": {"a": 6.614, "c": 9.902}, "sites": [["Sr", "2a", 0, 0, 0], ["Sn", "2c", "1/3", "2/3", 0], ["Si", "6k", 0.4379, 0.0497, 0.25], ["O", "6k", 0.4157, 0.2852, 0.25], ["O", "12l", 0.0873, 0.3969, 0.1135]], "relaxed_in": "r²SCAN", "starting_structure": "a guess, made by putting other elements into another crystal's structure, and relaxing or resizing it with learned potentials"}, "ground_state": {"method": "r²SCAN", "program": "our DFT code", "energy_above_hull_meV_per_atom": 0, "magnetic_order": "none"}, "notes_on_the_results": {"notes": ["As the Fermi level rises through the gap, the defect's charge goes from +2 to 0. (+2/0) lies 4.52 eV above the valence-band top and 3.78 eV below the conduction-band bottom. It takes more than one electron at once (negative U), and there the charge +1 lies 0.29 eV higher. No negative state was found to be stable in the gap.", "Counting from the valence-band top, the study from r²SCAN's energies, in HSE06's gap of 5.7 eV, has (+2/0) at 2.53 eV. That puts (+2/0) 3.20 eV below HSE06's conduction-band bottom.", "At a charge of +2, one Si atom nearby moves 1.0 Å away from the site, and then has 4 O at 1.59 to 1.74 Å. At a charge of 0, its 2 nearest Si (at first 1.63 Å away) move about 0.25 Å inwards.", "At a charge of 0, DD-RSH-CAM leaves a force of 1.0 eV/Å, net of any in the perfect cell, on an atom, so that state might gain up to some tenths of an eV by relaxing.", "No run was made at a negative charge, since the search stops where PBEsol shows no level of the defect's own for more electrons, so such a state isn't ruled out."]}, "run_times": {"this_property": ["Our DFT code, r²SCAN DFPT permittivity and Born charges with their ground state (28 atoms, 48 k-points, further k-points of its own for the field's response): 17 s on 16 vCPUs (AMD EPYC).", "Our DFT code, RPA@r²SCAN dielectric matrix at one q-point with its ground state (28 atoms, 4 k-points, 1,565 empty bands, 150 eV screening cutoff): 98 s on 16 vCPUs (Intel Xeon).", "Our DFT code, DD-RSH-CAM single point (28 atoms, 18 k-points): 77 s on 16 vCPUs (Intel Xeon).", "Our DFT code, DD-RSH-CAM's screened stand-in single point with band energies (28 atoms, 18 k-points, bands at 1 k-point): 63 s on 16 vCPUs (Intel Xeon).", "Our DFT code, r²SCAN single point (28 atoms, 48 k-points): 28 s on 4 vCPUs (Intel Xeon).", "Our DFT code, HSE06 single point with band energies (28 atoms, 18 k-points, bands at 1 k-point): 35 s on 16 vCPUs (AMD EPYC).", "Our DFT code, r²SCAN single point with band energies (28 atoms, 75 k-points, bands at 4 k-points): 21 s on 4 vCPUs (Intel Xeon).", "Our DFT code, r²SCAN DFPT Γ-point phonons, permittivity and Born charges with their ground state (28 atoms, 48 k-points, further k-points of its own for the field's response): 81 s on 16 vCPUs (AMD EPYC).", "pydefect, finite-size charge corrections, 9 runs: 2 to 9 s each on 4 vCPUs, summing to 27 s.", "Its runs, timed or not, include those on the perfect crystal, and the semilocal search for the defect's structures."]}}